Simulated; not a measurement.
{"formula": "V2MoFe", "space_group": "P4/mmm", "property": "electric field gradients and quadrupole couplings", "method": {"name": "r²SCAN", "program": "dft", "known_error": "In our tests on 74 crystals, none a known magnet or with a U, 83 quadrupole couplings lay typically 10% from the measured ones, but small ones can be far off, and in four salts with nearly degenerate d orbitals Fe's Mössbauer splittings were mostly 1.6 to 3 times too large."}, "notes": ["The gradients are for atoms at rest. Vzz is the tensor's principal value of largest size. A coupling is the size of eQVzz/h, for the isotope's tabulated quadrupole moment Q (Stone, IAEA, INDC(NDS)-0833, 2021).", "The gradients are those of the magnetic state, whose order, uneven filling of the orbitals or slight distortion can give a site a gradient or an asymmetry that the structure's symmetry forbids. Where it makes a site's atoms differ, the largest is given. An NQR line leaves out the hyperfine field of that order, which would split it.", "The remaining notes are on the crystal's structure and ground state.", "r²SCAN puts the magnetic metals Cr, Fe and Co too low in energy beside many of their compounds, so one that has been made can seem unstable, most of all where that element is among its competing phases.", "r²SCAN can give a metal moments that are too large, or that the real one lacks, and can choose the wrong order."], "caution": "Some of these results are doubtful; see the notes after them.", "values": {"sites": {"V": {"Vzz_1e21_V_per_m2": 0.79, "asymmetry": 0.0, "Vzz_axis": "along c", "isotope": "51V", "quadrupole_coupling_size_MHz": 0.989, "highest_NQR_line_MHz": 0.212}, "Mo": {"Vzz_1e21_V_per_m2": 4.53, "asymmetry": 0.0, "isotope": "95Mo", "quadrupole_coupling_size_MHz": 2.41, "highest_NQR_line_MHz": 0.723}, "Fe": {"Vzz_1e21_V_per_m2": -2.81, "asymmetry": 0.0}}}, "structure": {"cell": {"a": 3.028, "c": 5.908}, "sites": [["V", "2g", 0, 0, 0.2547], ["Mo", "1c", 0.5, 0.5, 0], ["Fe", "1d", 0.5, 0.5, 0.5]], "relaxed_in": "r²SCAN", "starting_structure": "a calculated one from the Alexandria database"}, "ground_state": {"method": "r²SCAN", "program": "dft", "energy_above_hull_meV_per_atom": 45, "magnetic_order": "ferrimagnetic"}, "notes_on_the_results": {"notes": ["By Löwdin's projections, V's d orbitals hold 3.93 electrons, and dxy + dx²−y² − (dxz + dyz)/2 − dz² is +0.02, with z along the axis of Vzz. These counts move charge from anions to cations, so they compare only between sites with like neighbours, and to about 0.03 electron. A positive imbalance makes Vzz more positive, but uneven p orbitals, which aren't counted, often outweigh it.", "At Mo and Fe, a coarser mesh of k-points may change the gradient by up to a quarter, or by 0.04 × 10²¹ V/m² where it is small.", "The remaining notes are on the crystal's structure and ground state.", "Another structure of this formula, one built by analogy with a form of V₂CrFe, in space group Fm-3m, lies 13 meV per atom below the crystal."]}, "run_times": {"this_property": ["r²SCAN single point with electric field gradients, 2 runs (4 atoms, spin-polarised): 17 s (7,056 k-points) and 80 s (18,772 k-points) on 16 vCPUs.", "r²SCAN single point (4 atoms, 3,872 k-points, spin-polarised): 1.7 min on 4 vCPUs (Intel Xeon).", "Together these used 33 vCPU-minutes."]}}